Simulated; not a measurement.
{"formula": "AmSi2O2N2", "space_group": "P1", "property": "orbital make-up of the electronic states", "method": {"name": "r²SCAN, with Löwdin's projections of the states", "program": "our DFT code", "known_error": "In our tests on 61 crystals, our DFT code and VASP agreed within 0.05 eV on a centre and 1 point on a share nine times in ten, but another choice of orbitals often changes a share by 10 to 60% of itself, and typically moves a centre by 0.1 eV, or by 0.3 for an early metal's d and 0.7 for a metal's p."}, "notes": ["Our DFT code projects the states on free atoms' orbitals, made orthogonal by Löwdin's method, and our own script averages over energy, so counts and shares are approximate.", "A shell's centre is the mean energy of the middle 80% of its filled states, over all its element's atoms, and its marks are the means around their 10% and 90% points. Its count includes its share of the bonds, so a formally empty shell has one too.", "Energies are from the valence-band top, and states are counted down to −12 eV. A shell may have gaps between its marks, so its centre is a mean and needn't be a level. Weight in a distant band can pull a mark far out, and the centre too.", "In reality the 5f states of Am are much changed by spin–orbit coupling and by correlation, which are left out, so their figures are only a rough guide.", "The shares of the highest filled and the lowest empty state are means over any states that are degenerate with them. Those within 0.3 eV can differ, since a flatter band nearby can outweigh that state.", "The d shell of Am is wide enough to take in part of the neighbours' states, so its weight in the filled states can be too high.", "The remaining notes are on the crystal's structure and ground state.", "Rough estimates, from structures that learned potentials relaxed, put some other structures of this formula higher, and DFT didn't calculate them.", "Nearly all the compounds of Am from which the hull is built are copies of like elements' compounds, so a missing competing phase is likelier than usual.", "A partly filled 5f shell has several states in r²SCAN, and a calculation can end in one that is up to 0.1 eV per atom above the lowest, with another gap and another ranking of the magnetic orders. In our tests against measurement, r²SCAN bound trivalent americium too weakly, by about 0.8 eV for each Am atom, and tetravalent by 0.4. So it can make americium divalent where it really isn't.", "The ground state's moments on americium are the spins alone, without the orbital moments that spin–orbit coupling brings. In trivalent americium, the usual kind, the orbital moment cancels the spin, so americium may really have no moment.", "r²SCAN puts the filled 5f levels of americium too high and the empty ones too low, so the real gap may be much wider than r²SCAN's.", "With spin–orbit coupling a gap in r²SCAN is usually too narrow, so it needn't be nearer the real one than the gap without.", "r²SCAN can choose the wrong magnetic order, or give one to a crystal that really has none."], "caution": "Some of these results are doubtful; see the notes after them.", "structure": {"cell": {"a": 7.104, "b": 7.302, "c": 7.253, "alpha": 88.71, "beta": 84.77, "gamma": 75.97}, "sites": [["Am", "1a", 0, 0, 0], ["Am", "1a", 0.0152, 0.0102, 0.5091], ["Am", "1a", 0.5213, 0.8995, 0.7472], ["Am", "1a", 0.5345, 0.9108, 0.2582], ["Si", "1a", 0.1473, 0.3575, 0.1837], ["Si", "1a", 0.2308, 0.3549, 0.7724], ["Si", "1a", 0.3507, 0.552, 0.4373], ["Si", "1a", 0.4349, 0.5556, 0.0235], ["Si", "1a", 0.6494, 0.3481, 0.6853], ["Si", "1a", 0.7398, 0.3527, 0.2733], ["Si", "1a", 0.8442, 0.5615, 0.9309], ["Si", "1a", 0.9327, 0.562, 0.5217], ["O", "1a", 0.2018, 0.1387, 0.2473], ["O", "1a", 0.2012, 0.1424, 0.7586], ["O", "1a", 0.3326, 0.7663, 0.5053], ["O", "1a", 0.3311, 0.7784, 0.0169], ["O", "1a", 0.7329, 0.1345, 0.7545], ["O", "1a", 0.751, 0.1296, 0.2627], ["O", "1a", 0.782, 0.7797, 0.9961], ["O", "1a", 0.8009, 0.7741, 0.5026], ["N", "1a", 0.0158, 0.5213, 0.7413], ["N", "1a", 0.138, 0.5146, 0.364], ["N", "1a", 0.2926, 0.4016, 0.991], ["N", "1a", 0.4171, 0.3894, 0.6131], ["N", "1a", 0.5193, 0.506, 0.2426], ["N", "1a", 0.6348, 0.5131, 0.8583], ["N", "1a", 0.7999, 0.3947, 0.4934], ["N", "1a", 0.9144, 0.4035, 0.1092]], "relaxed_in": "r²SCAN", "starting_structure": "a guess, made by putting other elements into another crystal's structure, with its cell estimated from like compounds, by learned potentials and a fit to DFT's volumes"}, "values": {"filled_shells": {"Am 6d": {"electrons_per_atom": 0.9, "centre_eV": -5.99, "lower_mark_eV": -8.5, "upper_mark_eV": -1.4}, "Am 5f": {"electrons_per_atom": 6.9, "centre_eV": -0.29, "lower_mark_eV": -0.7, "upper_mark_eV": -0.1}, "Si 3p": {"electrons_per_atom": 1.0, "centre_eV": -8.21, "lower_mark_eV": -10.7, "upper_mark_eV": -6.1}, "O 2p": {"electrons_per_atom": 4.9, "centre_eV": -6.3, "lower_mark_eV": -8.3, "upper_mark_eV": -4.9}, "N 2p": {"electrons_per_atom": 4.5, "centre_eV": -7.13, "lower_mark_eV": -11.0, "upper_mark_eV": -4.3}}, "shares_within_0.3_eV_of_the_valence_band_top_percent": {"Am 5f": 96, "O 2p": 2, "Am 6d": 1, "the rest": 1}, "shares_within_0.3_eV_of_the_conduction_band_bottom_percent": {"Am 6d": 22, "Am 5f": 22, "O 2p": 4, "Si 3p": 3, "N 2p": 2, "the rest": 48}, "shares_of_the_highest_filled_state_percent": {"Am 5f": 97, "O 2p": 2, "Am 6d": 1}, "shares_of_the_lowest_empty_state_percent": {"Am 5f": 26, "Am 6d": 18, "Si 3p": 2, "O 2p": 2, "N 2p": 1, "the rest": 50}, "other_spins_edge_below_the_valence_band_top_eV": 3.75, "other_spins_edge_above_the_conduction_band_bottom_eV": 0.53, "top_and_bottom_have_opposite_spins": false}, "ground_state": {"method": "r²SCAN", "program": "our DFT code", "energy_above_hull_meV_per_atom": 0, "magnetic_order": "ferromagnetic", "kind_of_order_is_decided_in_this_method": false}, "notes_on_the_results": {"notes": ["What a shell has below the lowest energy that is counted, as in the 2s bands of N, O and F, is left out, so its count can be short. That limit may run through a band here, so the marks and centres of Si 3p and N 2p may depend on it.", "The rest of the states lies in shells that aren't named, such as most elements' outer s, or in no orbital, as between the atoms. At the conduction-band bottom it is so large that the named shells are a poor description. Most metals' empty p shells aren't projected on, so their neighbours' counts and shares take in part of that weight.", "The remaining notes are on the crystal's structure and ground state.", "The magnetic order is undecided, since the lowest states are too close to rank with confidence.", "The gap depends on the order: in r²SCAN and on the same k-points, another state, with opposed spins and no net moment, has a gap that is 0.13 eV wider."]}, "run_times": {"this_property": ["Our DFT code, r²SCAN single point with density of states (28 atoms, 80 k-points, 8×8×8 k-mesh for the density of states, spin-polarised): 13 min on 16 vCPUs (Intel Xeon)."]}}